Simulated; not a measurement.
{"formula": "ScMg2Sn2", "space_group": "Cmcm", "property": "orbital make-up of the electronic states", "method": {"name": "r²SCAN, with Löwdin's projections of the states", "program": "our DFT code", "known_error": "In our tests on 61 crystals, our DFT code and VASP agreed within 0.05 eV on a centre and 1 point on a share nine times in ten, but another choice of orbitals often changes a share by 10 to 60% of itself, and typically moves a centre by 0.1 eV, or by 0.3 for an early metal's d and 0.7 for a metal's p."}, "notes": ["Our DFT code projects the states on free atoms' orbitals, made orthogonal by Löwdin's method, and our own script averages over energy, so counts and shares are approximate.", "A shell's centre is the mean energy of the middle 80% of its filled states, over all its element's atoms, and its marks are the means around their 10% and 90% points. Its count includes its share of the bonds, so a formally empty shell has one too.", "Energies are from the Fermi level, and states are counted down to −17 eV. A shell may have gaps between its marks, so its centre is a mean and needn't be a level. Weight in a distant band can pull a mark far out, and the centre too.", "Densities of states are of both spins, and are converged to about 5%, except beside narrow peaks and in dips. Those at the Fermi level are averaged over about 0.1 eV, so beside a steep edge they take in its tail.", "The rest of the states lies in shells that aren't named, such as most elements' outer s, or in no orbital, as between the atoms. Most metals' empty p shells aren't projected on, so their neighbours' counts and shares take in part of that weight.", "The d shell of Sc is wide enough to take in part of the neighbours' states, so its weight in the filled states and at the Fermi level can be too high.", "These states are calculated without spin–orbit coupling, which would split Sn 5p."], "structure": {"cell": {"a": 4.331, "b": 24.293, "c": 4.324}, "sites": [["Sc", "4c", 0, 0.1544, 0.25], ["Mg", "4c", 0, 0.5483, 0.25], ["Mg", "4c", 0, 0.9523, 0.25], ["Sn", "4c", 0, 0.3684, 0.25], ["Sn", "4c", 0, 0.7495, 0.25]], "relaxed_in": "r²SCAN", "starting_structure": "a calculated one from the Alexandria database"}, "values": {"filled_shells": {"Sc 3d": {"electrons_per_atom": 2.0, "centre_eV": -1.54, "lower_mark_eV": -5.2, "upper_mark_eV": -0.3}, "Sn 5s": {"electrons_per_atom": 1.6, "centre_eV": -7.24, "lower_mark_eV": -9.6, "upper_mark_eV": -2.9}, "Sn 5p": {"electrons_per_atom": 3.1, "centre_eV": -2.7, "lower_mark_eV": -6.5, "upper_mark_eV": -0.7}}, "states_at_the_fermi_level_per_eV_per_atom": 0.34, "mean_states_per_eV_per_atom_in_ranges_from_the_fermi_level": {"−1.5 to 0 eV": 0.52, "−0.3 to 0 eV": 0.39, "0 to 0.3 eV": 0.32, "0 to 1.5 eV": 0.49}, "shares_at_the_fermi_level_percent": {"Sc 3d": 39, "Sn 5p": 31, "Sn 5s": 5, "the rest": 25}, "states_at_the_fermi_level_per_eV_per_atom_of_its_element": {"Sc 3d": 0.66, "Sn 5s": 0.041, "Sn 5p": 0.26}}, "ground_state": {"method": "r²SCAN", "program": "our DFT code", "energy_above_hull_meV_per_atom": 119, "magnetic_order": "none"}, "notes_on_the_results": {"notes": ["Within 1.5 eV of the Fermi level the density of states, per eV and atom and averaged over about 0.1 eV, is highest (0.74) at +1.25 eV. Within 1.5 eV of the Fermi level it is lowest (0.31) at +0.20 eV."]}, "run_times": {"this_property": ["Our DFT code, r²SCAN single point with density of states (10 atoms, 8×8×8 k-mesh, 3,840-point k-mesh for the density of states): 42 s on 16 vCPUs (AMD EPYC)."]}}